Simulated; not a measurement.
{"formula": "HgGa2S4", "space_group": "I-4", "property": "relaxed structure and ground state", "method": {"name": "r²SCAN", "program": "VASP 6.6.1", "in_general": "The crystal is relaxed with density functional theory in VASP, a plane-wave PAW code, using r²SCAN, a meta-GGA functional, with spin. DFT starts from a learned potential's guess (PET-MAD or PET-OMat) where that lies near the starting structure, and from the starting structure too where the guess goes far. A few collinear magnetic orders are tried wherever a moment survives, and the relaxation keeps the starting symmetry unless such an order lowers it. All this is at 0 K, for perfectly ordered crystals, without zero-point energy, spin–orbit coupling, a Hubbard U or long-range dispersion forces. VASP gives the energies, forces and stresses, and our own optimiser moves the atoms and the cell, with the stress corrected for the finite cutoff."}, "structure": {"cell": {"a": 5.585, "c": 10.266}, "sites": [["Hg", "2a", 0, 0, 0], ["Ga", "2b", 0, 0, 0.5], ["Ga", "2c", 0, 0.5, 0.25], ["S", "8g", 0.2305, 0.2273, 0.6366]], "relaxed_in": "r²SCAN", "starting_structure": "a measured one from the Crystallography Open Database", "before_relaxation": {"space_group": "I-4", "cell": {"a": 5.511, "c": 10.239}, "sites": [["Hg", "2a", 0, 0, 0], ["Ga", "2b", 0, 0, 0.5], ["Ga", "2c", 0, 0.5, 0.25], ["S", "8g", 0.2282, 0.2325, 0.6374]]}}, "values": {"volume_Å3_per_atom": 22.87, "density_g_per_cm3": 4.86, "formation_energy_eV_per_atom": -0.674, "cohesive_energy_eV_per_atom": 3.22, "band_gap_eV": 2.04, "least_direct_gap_eV": 2.04, "magnetic_order": "none"}, "measured": ["Measured at an unlisted temperature: a = 5.511 Å and c = 10.239 Å (Schwer and Krämer, Zeitschrift für Kristallographie 190, 103, 1990; COD 8104319). The relaxed volume is 3.0% larger. In the measured cell, the relaxed fractional coordinates put every atom within 0.04 Å of its measured place."], "notes_on_the_results": {"notes": ["Relaxed HgGa₂S₄: space group I-4, 7 atoms in the primitive cell, 22.87 Å³ per atom, 4.86 g/cm³", "Neighbours: Hg has 4 S at 2.56 Å [HgS₄ tetrahedron, angles 107 to 114°]. Ga1 has 4 S at 2.29 Å [GaS₄ tetrahedron, angles 104 to 112°]. Ga2 has 4 S at 2.29 Å [GaS₄ tetrahedron, angles 105 to 119°]. S has 2 Ga at 2.29 Å (112° apart) and 1 Hg at 2.56 Å. The shortest Hg–Ga distance is 3.79 Å and Ga–Ga 3.79 Å.", "Formation energy: −0.674 eV per atom, from solid Hg (space group R-3m), α-Ga (space group Cmce) and orthorhombic S₈ (space group Fddd).", "Magnetism: no moments survive from a start with parallel spins.", "Band gap (r²SCAN): 2.04 eV, direct, at Γ."]}, "run_times": {"this_calculation": ["VASP, r²SCAN single point, 2 runs (7 atoms): 88 s (32 k-points, spin-polarised, light settings) and 2.6 min (128 k-points) on 4 vCPUs (Intel Xeon).", "The learned potential PET-OMat, finite-difference Hessian to precondition DFT's relaxation (7 atoms): 9 s on 4 vCPUs (Intel Xeon).", "VASP, r²SCAN relaxation (7 atoms, 32 k-points, 3 steps): 4.2 min on 4 vCPUs (Intel Xeon).", "VASP, r²SCAN single point with band energies (7 atoms, 4×4×4 k-mesh, bands at 98 k-points): 5.6 min on 4 vCPUs (Intel Xeon).", "Together these used 56 vCPU-minutes."]}}